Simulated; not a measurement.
{"formula": "BaSc2Ge3O10", "space_group": "P2_1/m", "property": "electronic permittivity and Born charges", "method": {"name": "HSE06 perturbation theory, with the ions held, on the structure from r²SCAN", "program": "dft", "known_error": "In our tests of HSE06 on 19 crystals without moments, the electronic permittivity was typically 2% from the measured one, and at worst 35% too low."}, "notes": ["The indices and the reflectance, at normal incidence, hold well below the gap and above the vibrations, and the polarisability is by Clausius and Mossotti's relation. A single permittivity is a mean over directions, and the single index and the reflectance follow from the mean electronic permittivity. The principal indices are listed lowest first, and the birefringence is their spread.", "Tensors have x along a and y in the plane of a and b, and a Born tensor is that of the atom at its site's listed position, with a row for each direction of the field. An element's sites are numbered in the structure's order.", "The structure's stability wasn't tested in HSE06.", "The remaining notes are on the crystal's structure and ground state.", "The gap in r²SCAN is typically 20 to 30% too narrow, by our tests."], "structure": {"cell": {"a": 5.455, "b": 12.153, "c": 6.725, "beta": 107.66}, "sites": [["Ba", "2e", 0.2216, 0.25, 0.4681], ["Sc", "4f", 0.1408, 0.6043, 0.169], ["Ge", "2e", 0.4353, 0.25, 0.0204], ["Ge", "4f", 0.3028, 0.5434, 0.7011], ["O", "2e", 0.1229, 0.25, 0.8504], ["O", "2e", 0.7026, 0.25, 0.9314], ["O", "4f", 0.1122, 0.5344, 0.8704], ["O", "4f", 0.122, 0.606, 0.4709], ["O", "4f", 0.4394, 0.1378, 0.1873], ["O", "4f", 0.4707, 0.0767, 0.695]], "relaxed_in": "r²SCAN", "starting_structure": "a guess, made by putting other elements into another crystal's structure, and relaxing or resizing it with learned potentials"}, "values": {"electronic_permittivity": 3.35, "refractive_index": 1.83, "principal_refractive_indices": [1.809, 1.819, 1.859], "birefringence": 0.049, "reflectance_below_the_gap": 0.086, "electronic_polarisability_Å3_per_formula_unit": 22.3, "electronic_permittivity_tensor": [[3.42, 0, -0.06], [0, 3.27, 0], [-0.06, 0, 3.35]], "born_charges_e": [{"site": "Ba", "mean": 2.73, "tensor": [[2.67, 0, -0.31], [0, 2.98, 0], [-0.22, 0, 2.53]]}, {"site": "Sc", "mean": 3.78, "tensor": [[4.06, 0.17, -0.17], [0, 3.41, -0.14], [-0.31, -0.04, 3.88]]}, {"site": "Ge1", "mean": 3.39, "tensor": [[3.28, 0, 0.33], [0, 3.48, 0], [-0.18, 0, 3.4]]}, {"site": "Ge2", "mean": 3.46, "tensor": [[3.44, -0.08, -0.12], [0.28, 3.37, 0.06], [0.22, -0.15, 3.57]]}, {"site": "O1", "mean": -2.09, "tensor": [[-2.5, 0, -0.38], [0, -1.98, 0], [-0.41, 0, -1.79]]}, {"site": "O2", "mean": -2.07, "tensor": [[-2.33, 0, 0.41], [0, -2.35, 0], [0.51, 0, -1.53]]}, {"site": "O3", "mean": -2.13, "tensor": [[-2.2, -0.43, 0.55], [-0.4, -1.81, -0.23], [0.57, -0.32, -2.38]]}, {"site": "O4", "mean": -2.11, "tensor": [[-1.8, 0.2, 0.21], [0.19, -1.58, 0.17], [0.09, 0.35, -2.96]]}, {"site": "O5", "mean": -1.95, "tensor": [[-1.65, 0.39, -0.09], [0.44, -2.33, 0.68], [-0.11, 0.59, -1.86]]}, {"site": "O6", "mean": -2.03, "tensor": [[-2.4, -0.46, -0.41], [-0.48, -2.13, -0.02], [-0.31, 0.02, -1.56]]}]}, "ground_state": {"method": "r²SCAN", "program": "dft", "energy_above_hull_meV_per_atom": 0, "magnetic_order": "none"}, "run_times": {"this_property": ["HSE06 single point (32 atoms, 6 k-points): 11 s on 16 vCPUs (AMD EPYC).", "HSE06 DFPT permittivity and Born charges with their ground state (32 atoms, 6 k-points, further k-points of its own for the field's response): 87 s on 16 vCPUs (AMD EPYC).", "Together these used 26 vCPU-minutes."]}}